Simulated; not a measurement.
{"formula": "Ca2LaGeS4Cl3", "space_group": "Cmc2_1", "property": "spin–orbit splittings at the band edges", "method": {"name": "r²SCAN with spin–orbit coupling", "program": "dft", "known_error": "In our tests on 11 semiconductors with no atom heavier than tellurium, r²SCAN's split-off energies were typically 5% under the measured ones (in Carrier and Wei, arXiv:cond-mat/0403409), while its gaps are usually too narrow, and its spin splittings have had only one test against measurement (Sakano et al., arXiv:1205.3005)."}, "notes": ["The bands, and so the gap, were made self-consistent with spin–orbit coupling, with no atom moved.", "Coordinates of k are in the reciprocal axes of the conventional cell.", "The remaining notes are on the crystal's structure and ground state.", "The gap in r²SCAN is typically 20 to 30% too narrow, by our tests."], "structure": {"cell": {"a": 9.405, "b": 17.406, "c": 6.357}, "sites": [["Ca", "8b", 0.2137, 0.0811, 0], ["La", "4a", 0, 0.3074, 0.0074], ["Ge", "4a", 0, 0.1578, 0.5753], ["S", "4a", 0, 0.0396, 0.7027], ["S", "4a", 0, 0.1629, 0.2254], ["S", "8b", 0.1857, 0.216, 0.7228], ["Cl", "4a", 0, 0.3761, 0.4184], ["Cl", "8b", 0.1792, 0.437, 0.8977]], "relaxed_in": "r²SCAN", "starting_structure": "a calculated one from the Materials Project"}, "values": {"r²SCAN_gap_without_the_coupling_eV": 2.86, "r²SCAN_gap_with_the_coupling_eV": 2.86, "valence_top_at": "near k = (0.5, 0, 0)", "conduction_bottom_at": "near k = (0, 0, 0.33)", "valence_spin_splitting_meV": 5, "conduction_spin_splitting_meV": 0}, "ground_state": {"method": "r²SCAN", "program": "dft", "energy_above_hull_meV_per_atom": 0, "magnetic_order": "none"}, "notes_on_the_results": {"notes": ["Without the coupling, neither edge is a threefold level that lies clear of the other bands, so no split-off energy is given.", "Spins at the valence edge: the band's two branches lie 5.3 meV apart. The edge lies 0.180 Å⁻¹ from the zone-boundary point k = (0.5, 0.5, 0), where time reversal makes them meet, and 6.2 meV higher than the band there. That is more than the splitting, so the edge has been moved by something else, and no linear coefficient describes it.", "Spins at the conduction edge: the band's two branches lie within 1 meV of each other. The edge lies 0.165 Å⁻¹ from the zone-boundary point k = (0, 0, 0.5), where time reversal makes them meet, and 244 meV lower than the band there. That is more than the splitting, so the edge has been moved by something else, and no linear coefficient describes it."]}, "run_times": {"this_property": ["r²SCAN+SOC single point with band energies (22 atoms, 24 k-points, with a search for the band edges over many further k-points): 2.5 min on 16 vCPUs (Intel Xeon)."]}}